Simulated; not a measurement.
{"formula": "C21H15ClO", "space_group": "Cc", "property": "Bader charges", "method": {"name": "r²SCAN+rVV10, with Bader's analysis of the density", "program": "our DFT code", "known_error": "In our tests on over 100 crystals, our DFT code's and VASP's mean charges of an element differed by 0.01 e in the median, and by about 0.3 e at most, in perchlorates, where our DFT code's match a calculation with all the electrons."}, "notes": ["Sites are numbered by element in the order of the structure's list, and are given only where an element's atoms differ by 0.05 e or more.", "A Bader charge is not an oxidation state: in a salt it's usually smaller, and in an alloy it also counts how the atoms share the space.", "Our own script averages the atoms' charges, and gives any maximum of the density on a bond between two like atoms of a non-metal or metalloid to those atoms.", "The remaining notes are on the crystal's structure and ground state.", "In a crystal of molecules, the gap in r²SCAN+rVV10 was typically 35 to 45% narrower than by G₀W₀ in our tests."], "structure": {"cell": {"a": 36.501, "b": 6.982, "c": 5.894, "beta": 92.64}, "sites": [["C", "4a", 0, 0.1625, 0], ["C", "4a", 0.0137, 0.334, 0.5881], ["C", "4a", 0.0354, 0.1679, 0.9238], ["C", "4a", 0.0431, 0.2515, 0.7148], ["C", "4a", 0.0806, 0.2524, 0.6304], ["C", "4a", 0.0876, 0.326, 0.4153], ["C", "4a", 0.1108, 0.1798, 0.7605], ["C", "4a", 0.1226, 0.3291, 0.336], ["C", "4a", 0.1459, 0.1842, 0.6823], ["C", "4a", 0.1527, 0.2591, 0.4672], ["C", "4a", 0.1885, 0.2599, 0.3709], ["C", "4a", 0.2209, 0.2166, 0.4763], ["C", "4a", 0.2544, 0.2141, 0.3462], ["C", "4a", 0.2904, 0.2287, 0.4735], ["C", "4a", 0.2936, 0.307, 0.6914], ["C", "4a", 0.322, 0.1721, 0.3667], ["C", "4a", 0.3278, 0.332, 0.7998], ["C", "4a", 0.3564, 0.193, 0.4742], ["C", "4a", 0.3588, 0.2745, 0.6902], ["C", "4a", 0.4711, 0.2588, 0.3693], ["C", "4a", 0.4783, 0.1711, 0.1644], ["H", "4a", 0.0179, 0.4043, 0.4279], ["H", "4a", 0.0572, 0.1034, 0.0287], ["H", "4a", 0.0654, 0.3816, 0.3065], ["H", "4a", 0.107, 0.1182, 0.9262], ["H", "4a", 0.1271, 0.3874, 0.1689], ["H", "4a", 0.1683, 0.1258, 0.7882], ["H", "4a", 0.189, 0.299, 0.1921], ["H", "4a", 0.2233, 0.1825, 0.6559], ["H", "4a", 0.2696, 0.3507, 0.7793], ["H", "4a", 0.3192, 0.1107, 0.198], ["H", "4a", 0.3303, 0.395, 0.9675], ["H", "4a", 0.3809, 0.1473, 0.3925], ["H", "4a", 0.4435, 0.2655, 0.4281], ["H", "4a", 0.4563, 0.1047, 0.0626], ["H", "4a", 0.495, 0.4046, 0.6614], ["O", "4a", 0.2531, 0.2027, 0.1376], ["Cl", "4a", 0.4014, 0.3043, 0.8287]], "relaxed_in": "r²SCAN+rVV10", "starting_structure": "a measured one from the Crystallography Open Database"}, "values": {"mean_charges_e": {"C": 0.02, "H": 0.07, "O": -1.19, "Cl": -0.25}, "charges_of_unlike_sites_e": {"C1": -0.04, "C2": -0.05, "C3": -0.05, "C4": -0.02, "C5": -0.02, "C6": -0.04, "C7": -0.04, "C8": -0.05, "C9": -0.04, "C10": -0.01, "C11": -0.05, "C12": -0.05, "C13": 1.01, "C14": -0.02, "C15": -0.02, "C16": -0.03, "C17": 0.01, "C18": 0.0, "C19": 0.02, "C20": -0.05, "C21": -0.04}, "mean_basin_volumes_Å3": {"C": 10.7, "H": 6.2, "O": 19.1, "Cl": 33.6}}, "ground_state": {"method": "r²SCAN+rVV10", "program": "our DFT code", "energy_above_hull_meV_per_atom": 194, "magnetic_order": "none"}, "notes_on_the_results": {"notes": ["The remaining notes are on the crystal's structure and ground state.", "Its volume ends 7% smaller than in the measured structure from which it began. The calculation leaves out thermal and zero-point expansion."]}, "run_times": {"this_property": ["Our DFT code, r²SCAN+rVV10 single point with Bader charges (76 atoms, 63 k-points): 54 s on 16 vCPUs (AMD EPYC)."]}}